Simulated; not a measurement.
{"formula": "Sr4Pd3P", "space_group": "Pmm2", "property": "Bader charges", "method": {"name": "r²SCAN, with Bader's analysis of the density", "program": "our DFT code", "known_error": "In our tests on over 100 crystals, our DFT code's and VASP's mean charges of an element differed by 0.01 e in the median, and by about 0.3 e at most, in perchlorates, where our DFT code's match a calculation with all the electrons."}, "notes": ["Sites are numbered by element in the order of the structure's list, and are given only where an element's atoms differ by 0.05 e or more.", "A Bader charge is not an oxidation state: in a salt it's usually smaller, and in an alloy it also counts how the atoms share the space.", "Our own script averages the atoms' charges, and gives any maximum of the density on a bond between two like atoms of a non-metal or metalloid to those atoms.", "Electrons between the atoms, as in an electride, count as an atom's unless the density has a maximum there."], "structure": {"cell": {"a": 4.396, "b": 4.46, "c": 11.16}, "sites": [["Sr", "1a", 0, 0, 0], ["Sr", "1b", 0, 0.5, 0.2799], ["Sr", "1c", 0.5, 0, 0.5073], ["Sr", "1d", 0.5, 0.5, 0.7842], ["Pd", "1a", 0, 0, 0.7181], ["Pd", "1b", 0, 0.5, 0.5703], ["Pd", "1c", 0.5, 0, 0.1816], ["P", "1d", 0.5, 0.5, 0.0892]], "relaxed_in": "r²SCAN", "starting_structure": "a calculated one from the Alexandria database"}, "values": {"mean_charges_e": {"Sr": 1.32, "Pd": -1.29, "P": -1.4}, "charges_of_unlike_sites_e": {"Sr1": 1.34, "Sr2": 1.33, "Sr3": 1.28, "Sr4": 1.31, "Pd1": -1.41, "Pd2": -1.41, "Pd3": -1.04}, "mean_basin_volumes_Å3": {"Sr": 21.3, "Pd": 33.9, "P": 31.7}}, "ground_state": {"method": "r²SCAN", "program": "our DFT code", "energy_above_hull_meV_per_atom": 50, "magnetic_order": "none"}, "run_times": {"this_property": ["Our DFT code, r²SCAN single point with Bader charges (8 atoms, 384 k-points): 49 s on 4 vCPUs (AMD EPYC)."]}}